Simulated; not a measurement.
{"formula": "Sc3Bi2", "space_group": "P4/m", "property": "electric field gradients and quadrupole couplings", "method": {"name": "r²SCAN+rVV10", "program": "dft", "known_error": "In our tests on 74 crystals, none a known magnet or with a U, 83 quadrupole couplings lay typically 10% from the measured ones, but small ones can be far off, and in four salts with nearly degenerate d orbitals Fe's Mössbauer splittings were mostly 1.6 to 3 times too large."}, "notes": ["The gradients are for atoms at rest. Vzz is the tensor's principal value of largest size. A coupling is the size of eQVzz/h, for the isotope's tabulated quadrupole moment Q (Stone, IAEA, INDC(NDS)-0833, 2021, and for Bi arXiv:2503.19488). A site's number counts its element's sites in the structure's order. The gradients are calculated with harder PAW data than usual, which can change the gradients at elements other than Bi by about a tenth.", "Spin–orbit coupling is left out, which can move the gradients at and beside Bi. In our tests it moved some heavy elements' by next to nothing, and Bi's in Bi₂Se₃ by over half.", "The gradients are those of the magnetic state, whose order, uneven filling of the orbitals or slight distortion can give a site a gradient or an asymmetry that the structure's symmetry forbids. Where it makes a site's atoms differ, the largest is given. An NQR line leaves out the hyperfine field of that order, which would split it.", "The remaining notes are on the crystal's structure and ground state.", "r²SCAN+rVV10 can give a metal moments that are too large, or that the real one lacks, and can choose the wrong order."], "caution": "Some of these results are doubtful; see the notes after them.", "structure": {"cell": {"a": 11.109, "c": 4.175}, "sites": [["Sc", "1a", 0, 0, 0], ["Sc", "1d", 0.5, 0.5, 0.5], ["Sc", "2e", 0, 0.5, 0], ["Sc", "4j", 0.32, 0.3677, 0], ["Sc", "4k", 0.1035, 0.7898, 0.5], ["Bi", "4j", 0.0847, 0.2511, 0], ["Bi", "4k", 0.2137, 0.5456, 0.5]], "relaxed_in": "r²SCAN+rVV10", "starting_structure": "a guess, made by putting other elements into another crystal's structure, and relaxing or resizing it with learned potentials"}, "values": {"sites": {"Sc1": {"Vzz_1e21_V_per_m2": -0.69, "asymmetry": 0.0, "isotope": "45Sc", "quadrupole_coupling_size_MHz": 3.68, "highest_NQR_line_MHz": 0.789}, "Sc2": {"Vzz_1e21_V_per_m2": -3.55, "asymmetry": 0.0, "isotope": "45Sc", "quadrupole_coupling_size_MHz": 18.9, "highest_NQR_line_MHz": 4.05}, "Sc3": {"Vzz_1e21_V_per_m2": -3.42, "asymmetry": 0.52, "isotope": "45Sc", "quadrupole_coupling_size_MHz": 18.2, "highest_NQR_line_MHz": 3.79}, "Sc4": {"Vzz_1e21_V_per_m2": -2.38, "asymmetry": 0.36, "isotope": "45Sc", "quadrupole_coupling_size_MHz": 12.7, "highest_NQR_line_MHz": 2.68}, "Sc5": {"Vzz_1e21_V_per_m2": -1.59, "asymmetry": 0.26, "isotope": "45Sc", "quadrupole_coupling_size_MHz": 8.45, "highest_NQR_line_MHz": 1.8}, "Bi1": {"Vzz_1e21_V_per_m2": 5.93, "asymmetry": 0.89, "Vzz_axis": "along c", "isotope": "209Bi", "quadrupole_coupling_size_MHz": 60.5, "highest_NQR_line_MHz": 9.42}, "Bi2": {"Vzz_1e21_V_per_m2": 15.0, "asymmetry": 0.59, "Vzz_axis": "at right angles to c", "isotope": "209Bi", "quadrupole_coupling_size_MHz": 153, "highest_NQR_line_MHz": 24.8}}}, "ground_state": {"method": "r²SCAN+rVV10", "program": "dft", "energy_above_hull_meV_per_atom": 43, "magnetic_order": "ferromagnetic", "kind_of_order_is_decided_in_this_method": false}, "notes_on_the_results": {"notes": ["By Löwdin's projections, Bi1's p orbital along the axis of Vzz holds 1.35 electrons, and the two across it 1.37 each on average; Bi2's p orbital along the axis of Vzz holds 1.35 electrons, and the two across it 1.37 each on average. These counts move charge from anions to cations, so they compare only between sites with like neighbours, and to about 0.03 electron. In our tests an imbalance of under 0.2 electron followed the gradient poorly.", "At Sc1, Sc2, Sc3, Sc4 and Sc5, a coarser mesh of k-points may change the gradient by up to a quarter, or by 0.04 × 10²¹ V/m² where it is small.", "Where the asymmetry is near 1, Vzz's sign and axis say little.", "The remaining notes are on the crystal's structure and ground state.", "The magnetic order is undecided, since the lowest states are too close to rank with confidence."]}, "run_times": {"this_property": ["r²SCAN+rVV10 single point with electric field gradients, 2 runs (20 atoms, spin-polarised, 800 eV cutoff): 3.3 min (192 k-points) and 13 min (352 k-points) on 16 vCPUs (Intel Xeon).", "r²SCAN+rVV10 single point (20 atoms, 192 k-points, spin-polarised): 1.9 min on 16 vCPUs (Intel Xeon).", "Together these used 4.8 vCPU-hours."]}}